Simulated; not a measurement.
{"formula": "AcAg2Ge2", "space_group": "I4/mmm", "property": "relaxed structure and formation energy", "method": {"name": "r²SCAN", "program": "dft", "known_error": "On alloys and other crystals with few anions or none in our tests, it missed measured formation enthalpies by 0.05 eV per atom and volumes by 1.5% on average."}, "notes": ["A learned potential took the relaxation's first steps, and DFT finished it. No distortion of lower symmetry was looked for, except any that an order of spins or orbitals brings, so the crystal may be unstable against one.", "The values with spin–orbit coupling rest on a further run, with no atom moved. All the others leave it out.", "The hull is built from a list of measured and predicted phases of these elements, in the same method. Most of those were relaxed by a learned potential and then loosely by DFT, which in a few left the potential's cell as it was.", "In our tests the cohesive energies of 22 transition metals missed by 0.4 eV per atom on average, and a compound carries its elements' errors in proportion.", "The states at the Fermi level are averaged over about 0.1 eV.", "The formation energy is relative to fcc Ac, fcc Ag and diamond Ge.", "Our list of phases has no other structure of this formula, so none was compared.", "Actinium has no stable isotope, so this crystal is radioactive."], "structure": {"cell": {"a": 4.485, "c": 10.954}, "sites": [["Ac", "2a", 0, 0, 0], ["Ag", "4d", 0, 0.5, 0.25], ["Ge", "4e", 0, 0, 0.3856]], "relaxed_in": "r²SCAN", "before_relaxation": {"source": "a calculated one from the Open Quantum Materials Database", "space_group": "I4/mmm", "cell": {"a": 4.511, "c": 11.034}, "sites": [["Ac", "2a", 0, 0, 0], ["Ag", "4d", 0, 0.5, 0.25], ["Ge", "4e", 0, 0, 0.3854]]}}, "values": {"formation_energy_eV_per_atom": -0.488, "energy_above_hull_meV_per_atom": 0, "cohesive_energy_eV_per_atom": 3.89, "band_gap_eV": 0.0, "states_at_fermi_level_per_eV_per_atom": 0.25, "unenhanced_sommerfeld_coefficient_mJ_per_K2_per_mol_of_atoms": 0.6, "density_g_per_cm3": 8.86, "volume_Å3_per_atom": 22.03, "magnetic_order": "none", "formation_energy_with_spin_orbit_eV_per_atom": -0.486, "band_gap_with_spin_orbit_eV": 0.0, "states_at_fermi_level_with_spin_orbit_per_eV_per_atom": 0.25, "dimensions_of_bonding": 3, "is_polar": false, "nearest_neighbours_Å": {"Ge–Ge": 2.51, "Ag–Ge": 2.69, "Ac–Ge": 3.41}, "neighbours": {"Ac": "8 Ge at 3.41 Å and 8 Ag at 3.54 Å", "Ag": "4 Ge at 2.69 Å, 4 Ag at 3.17 Å and 4 Ac at 3.54 Å", "Ge": "1 Ge at 2.51 Å, 4 Ag at 2.69 Å and 4 Ac at 3.41 Å"}, "lowest_mixture_of_other_formulas": [{"formula": "AcGe2", "space_group": "I4_1/amd", "share_of_atoms": 0.6, "formation_energy_eV_per_atom": -0.709, "structure_is_by_analogy": true}, {"formula": "Ag", "share_of_atoms": 0.4}], "energy_above_that_mixture_meV_per_atom": -62}, "notes_on_the_results": {"notes": ["The relaxed crystal is itself among the listed phases, one built by analogy with a form of LaAg₂Ge₂.", "No lower state came from starting with parallel spins."]}, "run_times": {"relaxation_and_ground_state": ["The learned potential PET-MAD, first guess at the structure, which DFT may not use (5 atoms): 12 s on 4 vCPUs (AMD EPYC).", "r²SCAN single point, 5 runs (5 atoms): from 5 s (288 k-points, light settings) to 16 s (864 k-points) on 4 vCPUs (Intel Xeon), summing to 64 s.", "r²SCAN relaxation (5 atoms, 400 k-points, 6 steps): 71 s on 4 vCPUs (Intel Xeon).", "r²SCAN relaxation (5 atoms, 864 k-points, 4 steps): 28 s on 16 vCPUs (Intel Xeon).", "r²SCAN single point with band energies (5 atoms, 400 k-points, bands at 184 k-points): 25 s on 4 vCPUs (Intel Xeon).", "r²SCAN single point with density of states (5 atoms, 243 k-points, 1,944-point k-mesh for the density of states): 15 s on 4 vCPUs (Intel Xeon).", "r²SCAN+SOC single point with density of states (5 atoms, 243 k-points, 1,944-point k-mesh for the density of states): 58 s on 16 vCPUs (Intel Xeon).", "Together these used 35 vCPU-minutes."]}}